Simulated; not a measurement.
{"formula": "AlTe", "space_group": "P-3m1", "property": "band gap", "method": {"name": "HSE06, without phonons or spin–orbit coupling, but for the values that name the coupling", "program": "dft", "known_error": "In our tests on 150 semiconductors to which it gave 1 to 4 eV, HSE06 missed the measured gap by 0.3 eV on average, and was up to about 1 eV too narrow in ionic ones."}, "notes": ["The change that spin–orbit coupling makes to the gap is from HSE06 made self-consistent with it.", "In our tests on 16 gaps under 4 eV, HSE06 with the coupling was 0.2 eV narrower than measured on average, and it can be 1 eV narrower in an ionic crystal."], "structure": {"cell": {"a": 4.101, "c": 8.633}, "sites": [["Al", "2c", 0, 0, 0.1476], ["Te", "2d", "1/3", "2/3", 0.2928]], "relaxed_in": "r²SCAN+rVV10", "starting_structure": "a calculated one from the Alexandria database"}, "values": {"band_gap_eV": 1.51, "gap_type": "indirect", "valence_top_at": "A", "conduction_bottom_at": "L", "least_direct_gap_eV": 2.18, "least_direct_gap_at": "A", "band_gap_with_spin_orbit_eV": 1.43, "least_direct_gap_with_spin_orbit_eV": 2.11}, "ground_state": {"method": "r²SCAN+rVV10", "program": "dft", "energy_above_hull_meV_per_atom": 6, "band_gap_eV": 1.13, "band_gap_with_spin_orbit_eV": 1.06, "magnetic_order": "none"}, "notes_on_the_results": {"notes": ["The remaining notes are on the crystal's structure and ground state.", "The crystal's relaxation began in space group C2/m with 4 atoms in the primitive cell, and ended within 0.03 Å of the higher symmetry of space group P-3m1."]}, "run_times": {"this_property": ["HSE06 single point with band energies, 2 runs (4 atoms): 7 s (30 k-points, bands at 1 k-point) and 12 s (144 k-points, bands at 6 k-points) on 16 vCPUs (AMD EPYC).", "HSE06+SOC single point with band energies (4 atoms, 30 k-points, bands at 1 k-point): 22 s on 16 vCPUs (AMD EPYC).", "Together these used 11 vCPU-minutes."]}}